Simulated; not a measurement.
{"material": "monolayer SnO on NiSi₂(111)", "family": "contacts to monolayer semiconductors", "design": {"channel": "SnO", "contact": "NiSi2", "face": null}, "system": "monolayer SnO on NiSi₂(111)", "channel": "SnO", "contact": "NiSi₂", "contact_structure": "fluorite", "contact_face": "(111)", "method": "One unstrained sheet on a slab of the contact, relaxed in r²SCAN+rVV10 by our DFT code, with 0.1 eV of Gaussian smearing, from a structure that the learned potential PET-MAD had chosen and relaxed. The free sheet's HSE06 band edges, with spin–orbit shifts from r²SCAN in VASP, are placed by the electrostatic potential at the sheet's innermost atoms. The values are the cells' weighted mean.", "check_against_measurements": {"summary": "Against published spectra of 18 monolayers on clean conductors (such as those of Bruix et al.), hole barriers were 0.20 eV off (root mean square, and 0.64 at worst), and the change from one channel to another 0.13 eV off, while three monolayer transistors' electron barriers (Xing et al. and Liu et al.) were 0.16 to 0.63 eV under the calculated ones. The change from one contact to another is much less sure: in those spectra it was 0.23 eV off, no better than predicting no change (0.20), and in devices, mostly of thicker flakes that were calculated as one sheet, it was 0.34 eV off against 0.42, a gain that rests on one laboratory's series, with only 5 of 14 large calculated changes measured at half their size or more. One more measured contact gave no result, as its relaxation didn't settle. A later comparison, with one spectrum each of MoSSe, WSSe, PtTe₂, phosphorene, arsenene and PbI₂ (such as that of Sakano et al.), was worse: their hole barriers were 0.38 eV off (0.73 for phosphorene), and a change of channel 0.41 eV, against 0.73 for predicting none. Beyond those, only the dichalcogenides of Mo and W, PtSe₂, InSe and GaSe were compared. The other properties, the metallic compounds and most of the other contacts weren't.", "properties": {"electron barrier": {"bar": "missed, with an error of 0.23 eV in a change of contact in spectra, against 0.20 for predicting no change, though it met the bar in devices and, over all the spectra, for a change of channel", "least_change_taken_as_resolved": "0.45 eV"}, "hole barrier": {"bar": "missed, with an error of 0.23 eV in a change of contact in spectra, against 0.20 for predicting no change, though it met the bar in devices and, over all the spectra, for a change of channel", "least_change_taken_as_resolved": "0.45 eV"}}, "failed": {"a barrier's change between two contacts, against spectra": "an error in a change of 0.23 eV, against a bar of 0.40 and 0.20 for predicting no change, though it beat that against devices"}}, "limits": "This is an ideal, clean and static contact to an undoped sheet, unlike a metal that is evaporated straight onto one. The free sheet's edges are moved rigidly, which leaves out the contact's screening of the gap and the mixing of their states. Barriers read from transistors can be far lower. Only pure Fe, Co and Ni have spin, and no charge density wave is looked for, though a contact's free top layer can relax into one. The sheet can shift one thin slab's work function by up to about 0.3 eV.", "caution": "Some of these results are doubtful; see the notes after them.", "definitions": "The electron barrier is the sheet's conduction edge less the Fermi level, and the hole barrier the Fermi level less its valence edge. The spacing is between the two facing planes of atoms. The work of separation parts the two without letting either relax.", "free_sheet": {"structure": "litharge type", "lattice_A": [3.755, 3.755], "ionisation_energy_eV": 6.131, "electron_affinity_eV": 2.143}, "values": {"electron_barrier_eV": 1.643, "hole_barrier_eV": 2.346, "work_function_of_slab_underside_eV": 4.652, "vacuum_level_change_on_adding_sheet_eV": -0.823, "rigid_work_of_separation_J_per_m2": 0.699, "spacing_between_outer_planes_A": 2.374}, "cells": [{"contact_thickness": "9 planes", "contact_strains": [-0.0019, -0.0121], "area_A2": 98.69, "weight": 0.5, "values": {"electron_barrier_eV": 1.641, "hole_barrier_eV": 2.347, "work_function_of_slab_underside_eV": 4.664, "vacuum_level_change_on_adding_sheet_eV": -0.837, "rigid_work_of_separation_J_per_m2": 0.696, "spacing_between_outer_planes_A": 2.383}, "largest_force_eV_per_A": 0.021, "structure_from_learned_potential": {"cell_A": [[3.755, 0.0, 0.0], [0.0, 26.284, 0.0], [0.0, 0.0, 26.673]], "symbols": ["Sn", "Sn", "O", "O", "Sn", "Sn", "O", "O", "Sn", "Sn", "O", "O", "Sn", "Sn", "O", "O", "Sn", "Sn", "O", "O", "Sn", "Sn", "O", "O", "Sn", "Sn", "O", "O", "Si", "Si", "Si", "Si", "Si", "Si", "Si", "Si", "Ni", "Ni", "Ni", "Ni", "Ni", "Ni", "Ni", "Ni", "Si", "Si", "Si", "Si", "Si", "Si", "Si", "Si", "Si", "Si", "Si", "Si", "Si", "Si", "Si", "Si", "Ni", "Ni", "Ni", "Ni", "Ni", "Ni", "Ni", "Ni", "Si", "Si", "Si", "Si", "Si", "Si", "Si", "Si", "Si", "Si", "Si", "Si", "Si", "Si", "Si", "Si", "Ni", "Ni", "Ni", "Ni", "Ni", "Ni", "Ni", "Ni", "Si", "Si", "Si", "Si", "Si", "Si", "Si", "Si"], "positions_A": [[1.893, 10.141, 19.396], [3.768, 12.077, 17.144], [1.892, 12.039, 18.144], [3.769, 10.236, 18.235], [1.89, 13.846, 19.546], [3.763, 15.705, 17.126], [1.889, 15.706, 18.427], [3.767, 13.83, 18.407], [1.888, 17.54, 19.544], [3.765, 19.484, 17.338], [1.888, 19.461, 18.327], [3.766, 17.615, 18.333], [1.888, 21.346, 19.673], [3.766, 23.152, 17.212], [1.891, 23.228, 18.61], [3.766, 21.271, 18.511], [1.889, 25.178, 19.5], [3.77, 27.015, 17.13], [1.893, 27.107, 18.169], [3.767, 25.174, 18.277], [1.896, 29.126, 19.137], [3.776, 30.906, 16.726], [1.899, 30.888, 17.783], [3.772, 29.028, 17.947], [1.896, 32.665, 19.217], [3.768, 34.682, 16.955], [1.894, 34.594, 18.204], [3.774, 32.666, 18.072], [1.884, 23.012, 14.855], [0.009, 19.73, 14.726], [1.887, 16.441, 14.849], [0.007, 13.162, 14.73], [1.881, 9.809, 14.841], [0.002, 6.656, 14.729], [1.877, 3.121, 14.806], [0.004, -0.0, 14.649], [1.884, 20.835, 13.951], [0.009, 17.56, 13.918], [1.884, 14.244, 13.952], [0.004, 10.936, 13.91], [1.88, 7.646, 13.868], [-0.003, 4.347, 14.047], [1.881, 1.048, 13.86], [0.003, 24.119, 13.922], [0.007, 21.944, 13.255], [1.886, 18.634, 13.242], [0.007, 15.384, 13.248], [1.883, 12.037, 13.266], [0.004, 8.786, 13.226], [1.876, 5.445, 13.263], [0.004, 2.202, 13.228], [1.881, 25.152, 13.206], [0.0, 24.094, 11.64], [1.877, 20.808, 11.64], [0.0, 17.523, 11.64], [1.877, 14.237, 11.64], [3.755, 10.952, 11.64], [1.877, 7.666, 11.64], [3.755, 4.381, 11.64], [1.877, 1.095, 11.64], [0.0, 21.903, 10.872], [1.877, 18.618, 10.872], [0.0, 15.332, 10.872], [1.877, 12.047, 10.872], [0.0, 8.761, 10.872], [1.877, 5.476, 10.872], [0.0, 2.19, 10.872], [1.877, 25.189, 10.872], [1.877, 22.999, 10.078], [0.0, 19.713, 10.078], [1.877, 16.428, 10.078], [0.0, 13.142, 10.078], [1.877, 9.856, 10.078], [0.0, 6.571, 10.078], [1.877, 3.286, 10.078], [0.0, 0.0, 10.078], [1.877, 25.189, 8.504], [3.755, 21.903, 8.504], [1.877, 18.618, 8.504], [3.755, 15.332, 8.504], [1.877, 12.047, 8.504], [3.755, 8.761, 8.504], [1.877, 5.476, 8.504], [0.0, 2.19, 8.504], [1.877, 22.999, 7.77], [0.0, 19.713, 7.77], [1.877, 16.428, 7.77], [0.0, 13.142, 7.77], [1.877, 9.856, 7.77], [0.0, 6.571, 7.77], [1.877, 3.286, 7.77], [0.0, 0.0, 7.77], [0.0, 24.094, 7.0], [1.877, 20.808, 7.0], [0.0, 17.523, 7.0], [1.877, 14.237, 7.0], [3.755, 10.952, 7.0], [1.877, 7.666, 7.0], [3.755, 4.381, 7.0], [1.877, 1.095, 7.0]]}, "structure_after_dft": {"cell_A": [[3.755, 0.0, 0.0], [0.0, 26.284, 0.0], [0.0, 0.0, 26.673]], "symbols": ["Sn", "Sn", "O", "O", "Sn", "Sn", "O", "O", "Sn", "Sn", "O", "O", "Sn", "Sn", "O", "O", "Sn", "Sn", "O", "O", "Sn", "Sn", "O", "O", "Sn", "Sn", "O", "O", "Si", "Si", "Si", "Si", "Si", "Si", "Si", "Si", "Ni", "Ni", "Ni", "Ni", "Ni", "Ni", "Ni", "Ni", "Si", "Si", "Si", "Si", "Si", "Si", "Si", "Si", "Si", "Si", "Si", "Si", "Si", "Si", "Si", "Si", "Ni", "Ni", "Ni", "Ni", "Ni", "Ni", "Ni", "Ni", "Si", "Si", "Si", "Si", "Si", "Si", "Si", "Si", "Si", "Si", "Si", "Si", "Si", "Si", "Si", "Si", "Ni", "Ni", "Ni", "Ni", "Ni", "Ni", "Ni", "Ni", "Si", "Si", "Si", "Si", "Si", "Si", "Si", "Si"], "positions_A": [[1.87, 10.294, 19.392], [3.747, 12.302, 17.228], [1.87, 12.239, 18.236], [3.747, 10.435, 18.233], [1.87, 14.042, 19.622], [3.749, 15.862, 17.144], [1.87, 15.873, 18.469], [3.747, 14.011, 18.498], [1.87, 17.715, 19.541], [3.748, 19.635, 17.319], [1.87, 19.607, 18.32], [3.748, 17.766, 18.33], [1.87, 21.475, 19.684], [3.748, 23.283, 17.242], [1.87, 23.358, 18.633], [3.748, 21.39, 18.525], [1.87, 25.326, 19.501], [3.747, 27.155, 17.107], [1.87, 27.264, 18.191], [3.747, 25.298, 18.284], [1.869, 29.31, 19.072], [3.745, 31.065, 16.638], [1.868, 31.058, 17.69], [3.747, 29.212, 17.895], [1.868, 32.834, 19.147], [3.747, 34.857, 16.903], [1.87, 34.774, 18.194], [3.746, 32.845, 18.022], [1.876, 23.033, 14.752], [-0.002, 19.735, 14.668], [1.876, 16.456, 14.75], [-0.001, 13.126, 14.685], [1.876, 9.842, 14.749], [-0.001, 6.633, 14.657], [1.878, 3.151, 14.741], [-0.001, -0.001, 14.596], [1.876, 20.828, 13.914], [-0.002, 17.556, 13.878], [1.876, 14.226, 13.918], [-0.001, 10.938, 13.862], [1.876, 7.638, 13.853], [0.001, 4.34, 13.948], [1.876, 1.058, 13.827], [-0.001, 24.12, 13.874], [-0.002, 21.942, 13.217], [1.876, 18.636, 13.193], [-0.002, 15.37, 13.214], [1.877, 12.037, 13.209], [-0.001, 8.784, 13.169], [1.878, 5.446, 13.209], [-0.001, 2.174, 13.172], [1.876, 25.169, 13.148], [0.0, 24.094, 11.616], [1.877, 20.808, 11.616], [0.0, 17.523, 11.616], [1.877, 14.237, 11.616], [3.755, 10.952, 11.616], [1.877, 7.666, 11.616], [3.755, 4.381, 11.616], [1.877, 1.095, 11.616], [0.0, 21.903, 10.811], [1.877, 18.618, 10.811], [0.0, 15.332, 10.811], [1.877, 12.047, 10.811], [0.0, 8.761, 10.811], [1.877, 5.476, 10.811], [0.0, 2.19, 10.811], [1.877, 25.189, 10.811], [1.877, 22.999, 10.041], [0.0, 19.713, 10.041], [1.877, 16.428, 10.041], [0.0, 13.142, 10.041], [1.877, 9.856, 10.041], [0.0, 6.571, 10.041], [1.877, 3.286, 10.041], [0.0, 0.0, 10.041], [1.877, 25.189, 8.463], [3.755, 21.903, 8.463], [1.877, 18.618, 8.463], [3.755, 15.332, 8.463], [1.877, 12.047, 8.463], [3.755, 8.761, 8.463], [1.877, 5.476, 8.463], [0.0, 2.19, 8.463], [1.877, 22.999, 7.746], [0.0, 19.713, 7.746], [1.877, 16.428, 7.746], [0.0, 13.142, 7.746], [1.877, 9.856, 7.746], [0.0, 6.571, 7.746], [1.877, 3.286, 7.746], [0.0, 0.0, 7.746], [0.0, 24.094, 7.035], [1.877, 20.808, 7.035], [0.0, 17.523, 7.035], [1.877, 14.237, 7.035], [3.755, 10.952, 7.035], [1.877, 7.666, 7.035], [3.755, 4.381, 7.035], [1.877, 1.095, 7.035]]}}, {"contact_thickness": "12 planes", "contact_strains": [-0.0019, -0.0121], "area_A2": 98.69, "weight": 0.5, "values": {"electron_barrier_eV": 1.644, "hole_barrier_eV": 2.344, "work_function_of_slab_underside_eV": 4.641, "vacuum_level_change_on_adding_sheet_eV": -0.808, "rigid_work_of_separation_J_per_m2": 0.702, "spacing_between_outer_planes_A": 2.365}, "largest_force_eV_per_A": 0.017, "structure_from_learned_potential": {"cell_A": [[3.755, 0.0, 0.0], [0.0, 26.284, 0.0], [0.0, 0.0, 29.782]], "symbols": ["Sn", "Sn", "O", "O", "Sn", "Sn", "O", "O", "Sn", "Sn", "O", "O", "Sn", "Sn", "O", "O", "Sn", "Sn", "O", "O", "Sn", "Sn", "O", "O", "Sn", "Sn", "O", "O", "Si", "Si", "Si", "Si", "Si", "Si", "Si", "Si", "Ni", "Ni", "Ni", "Ni", "Ni", "Ni", "Ni", "Ni", "Si", "Si", "Si", "Si", "Si", "Si", "Si", "Si", "Si", "Si", "Si", "Si", "Si", "Si", "Si", "Si", "Ni", "Ni", "Ni", "Ni", "Ni", "Ni", "Ni", "Ni", "Si", "Si", "Si", "Si", "Si", "Si", "Si", "Si", "Si", "Si", "Si", "Si", "Si", "Si", "Si", "Si", "Ni", "Ni", "Ni", "Ni", "Ni", "Ni", "Ni", "Ni", "Si", "Si", "Si", "Si", "Si", "Si", "Si", "Si", "Si", "Si", "Si", "Si", "Si", "Si", "Si", "Si", "Ni", "Ni", "Ni", "Ni", "Ni", "Ni", "Ni", "Ni", "Si", "Si", "Si", "Si", "Si", "Si", "Si", "Si"], "positions_A": [[3.766, 1.124, 22.66], [5.641, 3.065, 20.452], [3.764, 3.043, 21.439], [5.643, 1.197, 21.45], [3.766, 4.93, 22.782], [5.636, 6.745, 20.33], [3.772, 6.815, 21.727], [5.643, 4.856, 21.617], [3.768, 8.764, 22.625], [5.646, 10.604, 20.255], [3.769, 10.695, 21.296], [5.646, 8.764, 21.405], [3.77, 12.715, 22.262], [5.65, 14.489, 19.845], [3.774, 14.473, 20.899], [5.648, 12.618, 21.074], [3.772, 16.247, 22.338], [5.644, 18.266, 20.08], [3.769, 18.177, 21.328], [5.649, 16.249, 21.192], [3.767, 20.003, 22.528], [5.642, 21.942, 20.277], [3.766, 21.902, 21.281], [5.643, 20.1, 21.366], [3.764, 23.713, 22.675], [5.639, 25.566, 20.248], [3.766, 25.569, 21.547], [5.642, 23.694, 21.536], [1.884, 23.014, 17.854], [0.003, 19.669, 17.963], [1.877, 16.517, 17.852], [0.002, 12.978, 17.93], [1.881, 9.858, 17.775], [0.006, 6.585, 17.973], [1.883, 3.302, 17.842], [0.006, 0.015, 17.97], [1.881, 20.792, 17.023], [-0.0, 17.503, 16.986], [1.878, 14.204, 17.161], [0.003, 10.906, 16.978], [1.882, 7.693, 17.037], [0.003, 4.407, 17.066], [1.882, 1.131, 17.032], [0.005, 24.1, 17.072], [0.004, 21.894, 16.386], [1.879, 18.642, 16.346], [0.001, 15.303, 16.383], [1.881, 12.059, 16.349], [0.004, 8.728, 16.325], [1.881, 5.517, 16.374], [0.005, 2.205, 16.36], [1.883, 25.239, 16.369], [0.0, 24.094, 14.764], [1.877, 20.808, 14.764], [0.0, 17.523, 14.764], [1.877, 14.237, 14.764], [3.755, 10.952, 14.764], [1.877, 7.666, 14.764], [3.755, 4.381, 14.764], [1.877, 1.095, 14.764], [0.0, 21.903, 13.977], [1.877, 18.618, 13.977], [0.0, 15.332, 13.977], [1.877, 12.047, 13.977], [0.0, 8.761, 13.977], [1.877, 5.476, 13.977], [0.0, 2.19, 13.977], [1.877, 25.189, 13.977], [1.877, 22.999, 13.209], [0.0, 19.713, 13.209], [1.877, 16.428, 13.209], [0.0, 13.142, 13.209], [1.877, 9.856, 13.209], [0.0, 6.571, 13.209], [1.877, 3.286, 13.209], [0.0, 0.0, 13.209], [1.877, 25.189, 11.651], [3.755, 21.903, 11.651], [1.877, 18.618, 11.651], [3.755, 15.332, 11.651], [1.877, 12.047, 11.651], [3.755, 8.761, 11.651], [1.877, 5.476, 11.651], [0.0, 2.19, 11.651], [1.877, 22.999, 10.888], [0.0, 19.713, 10.888], [1.877, 16.428, 10.888], [0.0, 13.142, 10.888], [1.877, 9.856, 10.888], [0.0, 6.571, 10.888], [1.877, 3.286, 10.888], [0.0, 0.0, 10.888], [0.0, 24.094, 10.074], [1.877, 20.808, 10.074], [0.0, 17.523, 10.074], [1.877, 14.237, 10.074], [3.755, 10.952, 10.074], [1.877, 7.666, 10.074], [3.755, 4.381, 10.074], [1.877, 1.095, 10.074], [0.0, 0.0, 8.51], [1.877, 22.999, 8.51], [0.0, 19.713, 8.51], [1.877, 16.428, 8.51], [0.0, 13.142, 8.51], [1.877, 9.856, 8.51], [0.0, 6.571, 8.51], [1.877, 3.286, 8.51], [0.0, 24.094, 7.775], [1.877, 20.808, 7.775], [0.0, 17.523, 7.775], [1.877, 14.237, 7.775], [3.755, 10.952, 7.775], [1.877, 7.666, 7.775], [3.755, 4.381, 7.775], [1.877, 1.095, 7.775], [1.877, 25.189, 7.0], [3.755, 21.903, 7.0], [1.877, 18.618, 7.0], [3.755, 15.332, 7.0], [1.877, 12.047, 7.0], [3.755, 8.761, 7.0], [1.877, 5.476, 7.0], [0.0, 2.19, 7.0]]}, "structure_after_dft": {"cell_A": [[3.755, 0.0, 0.0], [0.0, 26.284, 0.0], [0.0, 0.0, 29.782]], "symbols": ["Sn", "Sn", "O", "O", "Sn", "Sn", "O", "O", "Sn", "Sn", "O", "O", "Sn", "Sn", "O", "O", "Sn", "Sn", "O", "O", "Sn", "Sn", "O", "O", "Sn", "Sn", "O", "O", "Si", "Si", "Si", "Si", "Si", "Si", "Si", "Si", "Ni", "Ni", "Ni", "Ni", "Ni", "Ni", "Ni", "Ni", "Si", "Si", "Si", "Si", "Si", "Si", "Si", "Si", "Si", "Si", "Si", "Si", "Si", "Si", "Si", "Si", "Ni", "Ni", "Ni", "Ni", "Ni", "Ni", "Ni", "Ni", "Si", "Si", "Si", "Si", "Si", "Si", "Si", "Si", "Si", "Si", "Si", "Si", "Si", "Si", "Si", "Si", "Ni", "Ni", "Ni", "Ni", "Ni", "Ni", "Ni", "Ni", "Si", "Si", "Si", "Si", "Si", "Si", "Si", "Si", "Si", "Si", "Si", "Si", "Si", "Si", "Si", "Si", "Ni", "Ni", "Ni", "Ni", "Ni", "Ni", "Ni", "Ni", "Si", "Si", "Si", "Si", "Si", "Si", "Si", "Si"], "positions_A": [[3.746, 1.285, 22.645], [5.623, 3.205, 20.425], [3.746, 3.178, 21.418], [5.623, 1.336, 21.432], [3.746, 5.051, 22.785], [5.624, 6.872, 20.354], [3.746, 6.941, 21.755], [5.623, 4.964, 21.621], [3.745, 8.91, 22.62], [5.621, 10.739, 20.223], [3.744, 10.843, 21.302], [5.622, 8.891, 21.404], [3.743, 12.882, 22.2], [5.618, 14.628, 19.76], [3.741, 14.626, 20.816], [5.621, 12.782, 21.027], [3.741, 16.403, 22.266], [5.62, 18.423, 20.016], [3.743, 18.338, 21.305], [5.618, 16.41, 21.141], [3.743, 20.139, 22.509], [5.621, 22.147, 20.35], [3.744, 22.084, 21.36], [5.621, 20.278, 21.35], [3.744, 23.894, 22.739], [5.624, 25.711, 20.253], [3.746, 25.724, 21.588], [5.622, 23.858, 21.616], [1.875, 22.982, 17.813], [-0.001, 19.7, 17.891], [1.877, 16.492, 17.784], [0.001, 13.006, 17.886], [1.877, 9.856, 17.722], [-0.002, 6.602, 17.885], [1.875, 3.306, 17.787], [-0.003, 0.023, 17.893], [1.877, 20.796, 16.985], [-0.001, 17.495, 16.976], [1.88, 14.2, 17.074], [-0.001, 10.919, 16.95], [1.876, 7.695, 16.997], [-0.002, 4.399, 17.036], [1.875, 1.127, 17.001], [-0.002, 24.081, 17.043], [-0.001, 21.892, 16.341], [1.876, 18.642, 16.302], [0.002, 15.3, 16.34], [1.876, 12.039, 16.306], [-0.001, 8.744, 16.28], [1.875, 5.517, 16.345], [-0.002, 2.204, 16.325], [1.876, 25.224, 16.345], [0.0, 24.094, 14.747], [1.877, 20.808, 14.747], [0.0, 17.523, 14.747], [1.877, 14.237, 14.747], [3.755, 10.952, 14.747], [1.877, 7.666, 14.747], [3.755, 4.381, 14.747], [1.877, 1.095, 14.747], [0.0, 21.903, 13.935], [1.877, 18.618, 13.935], [0.0, 15.332, 13.935], [1.877, 12.047, 13.935], [0.0, 8.761, 13.935], [1.877, 5.476, 13.935], [0.0, 2.19, 13.935], [1.877, 25.189, 13.935], [1.877, 22.999, 13.166], [0.0, 19.713, 13.166], [1.877, 16.428, 13.166], [0.0, 13.142, 13.166], [1.877, 9.856, 13.166], [0.0, 6.571, 13.166], [1.877, 3.286, 13.166], [0.0, 0.0, 13.166], [1.877, 25.189, 11.623], [3.755, 21.903, 11.623], [1.877, 18.618, 11.623], [3.755, 15.332, 11.623], [1.877, 12.047, 11.623], [3.755, 8.761, 11.623], [1.877, 5.476, 11.623], [0.0, 2.19, 11.623], [1.877, 22.999, 10.833], [0.0, 19.713, 10.833], [1.877, 16.428, 10.833], [0.0, 13.142, 10.833], [1.877, 9.856, 10.833], [0.0, 6.571, 10.833], [1.877, 3.286, 10.833], [0.0, 0.0, 10.833], [0.0, 24.094, 10.041], [1.877, 20.808, 10.041], [0.0, 17.523, 10.041], [1.877, 14.237, 10.041], [3.755, 10.952, 10.041], [1.877, 7.666, 10.041], [3.755, 4.381, 10.041], [1.877, 1.095, 10.041], [0.0, 0.0, 8.47], [1.877, 22.999, 8.47], [0.0, 19.713, 8.47], [1.877, 16.428, 8.47], [0.0, 13.142, 8.47], [1.877, 9.856, 8.47], [0.0, 6.571, 8.47], [1.877, 3.286, 8.47], [0.0, 24.094, 7.761], [1.877, 20.808, 7.761], [0.0, 17.523, 7.761], [1.877, 14.237, 7.761], [3.755, 10.952, 7.761], [1.877, 7.666, 7.761], [3.755, 4.381, 7.761], [1.877, 1.095, 7.761], [1.877, 25.189, 7.038], [3.755, 21.903, 7.038], [1.877, 18.618, 7.038], [3.755, 15.332, 7.038], [1.877, 12.047, 7.038], [3.755, 8.761, 7.038], [1.877, 5.476, 7.038], [0.0, 2.19, 7.038]]}}], "notes_on_the_results": {"notes": ["in the first cell, the atoms of the sheet's lowest plane lie from 1.94 to 2.62 Å over the contact's top plane, and the barriers are means over places that differ by up to 0.50 eV", "in the second cell, the atoms of the sheet's lowest plane lie from 1.93 to 2.59 Å over the contact's top plane, and the barriers are means over places that differ by up to 0.50 eV", "some of the sheet's atoms lie about a bond's length from the contact's, so mixed states may lie in its gap"]}, "run_times": ["starting structure from the learned potential PET-MAD, 2 runs (100 to 124 atoms): 86 to 94 s each on 16 vCPUs (Intel Xeon).", "r²SCAN+rVV10 relaxation in our DFT code, 2 runs (100 to 124 atoms): 810 to 1,081 s each on 60 vCPUs (AMD EPYC).", "r²SCAN+rVV10 single point in our DFT code, 2 runs (100 to 124 atoms): 162 to 214 s each on 60 vCPUs (AMD EPYC).", "r²SCAN+rVV10 single points on the whole and its two parts in our DFT code, 2 runs (100 to 124 atoms): 199 to 290 s each on 60 vCPUs (AMD EPYC)."]}